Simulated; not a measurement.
{"subject": "Diffusion of one Co adatom on one layer of pseudomorphic Mo on Ta(110)", "series": ["Adatoms on one layer of pseudomorphic Mo on Ta(110), in which the adatom changes", "Co adatoms on Ta(110), with a pseudomorphic cap beneath them, in which the cap changes"], "substrate": "The cell has Mo₁₆Ta₄₈ and one adatom, in 11.41 × 11.41 Å at 109°, and is 22.5 Å high. It was cut from the bcc crystal (a = 3.294 Å in r²SCAN+rVV10), with close-packed rows along x, and its lowest 32 atoms are held. The added element's arrangement is a chosen model, begun on the sites that continue the metal's own stacking, and wasn't compared with others, such as mixed, clustered or misfitted ones. The clean slab was relaxed in each semilocal method, also from one random shake, which found nothing lower by over 0.02 eV. No other reconstruction was tried, whatever the real face does.", "method": {"r²SCAN+rVV10": "Plane-wave PAW in the DFT code, with a cutoff of 510 eV (the middle of a smooth one), 3 × 3 k-points centred on Γ, Gaussian smearing of 0.15 eV extrapolated to zero, and a dipole correction. Spin is collinear, with a free moment. Each site and saddle is converged to 0.03 eV/Å on DFT's own forces, and each saddle's DFT curvature along its path is negative or nearly zero, unless a doubt says otherwise. Forces had an SCF tolerance of 1e-6 eV an atom, which is looser than the default. Each energy had the default, and the program's search for lower electronic states.", "PBEsol": "Converged in the same way at its own lattice constant (-0.4%), with a cutoff of 420 eV. Its points began at r²SCAN+rVV10's, and it had no search of its own for other sites or paths.", "RPBE": "Converged in the same way at its own lattice constant (+1.4%), with a cutoff of 420 eV. Its points began at r²SCAN+rVV10's, and it had no search of its own for other sites or paths.", "search": "The learned potential PET-OMat-S v1.0.0, corrected to this case's 21 r²SCAN+rVV10 points, proposed the structures. From 6 unlike places it found 1 site and traced 2 paths between sites, and 1 exchange with one surface atom, of which DFT followed the lowest if it came within about 0.6 eV of the hops. Every energy here is DFT's, but which sites a saddle joins, and the stability of each point in other directions, rest on that corrected potential.", "left_out": "The energies have no zero-point or thermal part, and no spin–orbit coupling. The cell is neutral, and the surface has no defects but those named."}, "known_errors": ["No measurement on a strained, capped, alloyed or partly covered metal was compared. Against 87 measured barriers on flat faces, mostly of metals, r²SCAN+rVV10's median error is 26% (0.08 eV), more often too high than too low, which misses our mark of 20%. Between cases that share an adatom or a substrate and differ by over 0.1 eV, it has the right order in 169 of 186 pairs, with a mean error of 47% of the mean difference. The measurements have errors too, and those of different laboratories sometimes differ severalfold. On the 67 that all three have, the median errors are 25% in r²SCAN+rVV10, 26% in PBEsol and 19% in RPBE.", "Against 26 measured adsorption energies of metal atoms, nearly all on metals, r²SCAN+rVV10's median error is 26% (0.53 eV; always guessing the measured median gives 15%), and it binds too strongly in 21. That misses our mark of 10%.", "A harder search from other starts, begun on another potential, was made for 24 random cases of this sort. It changed none of 31 barriers by over 0.03 eV, and 2 more had a value in only one of the searches. Rearranged structures are only met by chance, and it met one over 0.1 eV below the usual search's lowest in 1 of those cases. In one its lowest site was 1.6 eV (20%) higher.", "In 15 random cases on flat metals, two more layers with a finer k-mesh and more vacuum changed barriers by a mean of 0.01 eV (2% of their mean size) and at most 0.03 eV, and adsorption energies by a mean of 0.04 eV (1% or less of their mean size) and at most 0.14 eV. In 1 case the larger cell gave no barrier. In one more the two cells' lowest sites were unlike structures, 2.8 eV apart.", "In 11 random cases on flat metals, a wider cell changed barriers by a mean of 0.01 eV (3% of their mean size) and at most 0.07 eV, and adsorption energies by a mean of 0.04 eV (1% of their mean size) and at most 0.11 eV. In one more the two cells' lowest sites were unlike structures, 1.1 eV apart."], "meanings": "An adsorption energy is from the clean slab and the free atom, and is negative where the atom binds. A barrier for hopping is the highest saddle on the lowest route that was found from the adatom's lowest site to a copy of it, less that site's energy. A structure counts as rearranged, and not as a site, if an atom of the slab has left its place, or if the adatom lies over 2 Å below where it would touch the slab from above (by covalent radii). In an exchange the adatom takes a surface atom's place, and that atom becomes the adatom. Its barrier also counts from the lowest site.", "energies_eV": {"barrier for hopping, in the easiest direction": {"r²SCAN+rVV10": 0.418, "PBEsol": 0.496, "RPBE": 0.438}, "barrier for exchange with a surface atom": {"r²SCAN+rVV10": 0.896, "PBEsol": 0.655, "RPBE": 0.774}, "adsorption energy": {"r²SCAN+rVV10": -4.037, "PBEsol": -4.95, "RPBE": -3.728}}, "agreement_between_methods": ["The barrier for hopping spans 0.078 eV among these 3 methods, or 17% of their mean size.", "The adsorption energy spans 1.222 eV among these 3 methods, or 29% of their mean size.", "Of the easiest hop and exchange, the easiest hop is lower in r²SCAN+rVV10, PBEsol and RPBE.", "They agree on the sign of each energy that more than one of them gives."], "rates_per_second": {"about": "At 25, 100, 250 and 400 °C, for crossing one copy of that saddle from the site that its barrier counts from, by transition-state theory with no tunnelling or recrossing. Every method takes r²SCAN+rVV10's prefactors, which treat the adatom alone, on a held slab, as a quantum harmonic oscillator. The prefactors haven't been checked against measurements, and an error of 0.1 eV in a barrier changes a rate 49-fold at 25 °C and 5.6-fold at 400 °C.", "hopping, in the easiest direction": {"prefactor": "1.6e12, 1.6e12, 1.6e12, 1.6e12 (from vibrations of 1.3, 4.5 and 5.9 THz at the site, and 4.1 and 5.1 THz across the saddle)", "r²SCAN+rVV10": "1.4e5, 3.7e6, 1.5e8, 1.2e9", "PBEsol": "6.7e3, 3.3e5, 2.7e7, 3.1e8", "RPBE": "6.5e4, 2.0e6, 9.8e7, 8.5e8", "fastest_over_slowest": "21, 11, 5.6, 3.8"}, "exchange with a surface atom": {"prefactor": "1.6e12, 1.6e12, 1.6e12, 1.6e12 (assumed to be that for hopping in the easiest direction, so these rates may be tenfold off or more)", "r²SCAN+rVV10": "1.2e-3, 1.3e0, 3.8e3, 3.2e5", "PBEsol": "1.4e1, 2.3e3, 7.9e5, 2.0e7", "RPBE": "1.3e-1, 5.7e1, 5.7e4, 2.6e6", "fastest_over_slowest": "1.2e4, 1.8e3, 2.1e2, 64"}}, "routes_in_r²SCAN+rVV10": {"barrier for hopping, in the easiest direction": "Routes of this height span the whole plane. On the corrected potential one of them has 1 move, of 2.9 Å, and advances by (-2.9, 0.0) Å.", "barrier for exchange with a surface atom": "On the corrected potential the Mo atom that is pushed out ends 3.2 Å from where the adatom was, along [001]."}, "sites_and_saddles_in_r²SCAN+rVV10": {"lowest site": {"place": "a long bridge (the lattice's own site)", "nearest_neighbours_A": "2 Mo at 2.37, 2 Mo at 2.84", "height_over_the_clean_slab's_outermost_atom_A": 1.69, "most_displaced_atom_of_the_slab": "Mo, by 0.07 Å", "adatom's_Bader_charge_e": -0.29, "adatom's_Hirshfeld_moment_muB": 1.9, "cell's_moment_muB": 2.1, "change_in_the_work_function_eV": -0.19, "atoms_around_the_adatom_A": "Co 0.00 0.00 0.00; Mo -0.97 -1.37 -1.67; Mo 0.97 1.37 -1.67; Mo 1.90 -1.34 -1.62; Mo -1.90 1.35 -1.62; Ta 0.00 0.00 -3.77"}, "saddle of the hop": {"energy_over_the_lowest_site_eV": 0.418, "place": "a short bridge", "nearest_neighbours_A": "2 Mo at 2.36", "height_over_the_clean_slab's_outermost_atom_A": 1.75, "most_displaced_atom_of_the_slab": "Mo, by 0.19 Å", "adatom's_Bader_charge_e": -0.24, "adatom's_Hirshfeld_moment_muB": 1.96, "cell's_moment_muB": 2.08, "change_in_the_work_function_eV": -0.2, "adatom's_rough_share_of_the_motion_along_the_path": 0.95, "atoms_around_the_adatom_A": "Co 0.00 0.00 0.00; Mo -0.56 1.51 -1.73; Mo 0.57 -1.50 -1.73; Mo -2.30 -1.26 -1.67; Mo 2.30 1.27 -1.67; Mo -3.32 1.38 -1.73; Mo 3.33 -1.38 -1.73; Ta -1.42 0.00 -3.79; Ta 1.43 0.01 -3.79"}, "saddle of the exchange": {"energy_over_the_lowest_site_eV": 0.896, "nearest_neighbours_A": "1 Ta at 2.39, 1 Mo at 2.40, 1 Mo at 2.41, 1 Mo at 2.54, 1 Mo at 2.57", "height_over_the_clean_slab's_outermost_atom_A": 0.3, "most_displaced_atom_of_the_slab": "Mo, by 1.27 Å, with its neighbours 1 Co at 2.40, 1 Mo at 2.43, 1 Ta at 2.58, 1 Mo at 2.60, 1 Mo at 2.62 Å", "adatom's_Bader_charge_e": -0.66, "adatom's_Hirshfeld_moment_muB": 1.36, "cell's_moment_muB": 1.42, "change_in_the_work_function_eV": 0.12, "adatom's_rough_share_of_the_motion_along_the_path": 0.54, "atoms_around_the_adatom_A": "Co 0.00 0.00 0.00; Ta 0.31 0.40 -2.34; Mo -1.36 -1.98 0.17; Mo 1.40 1.94 -0.23; Mo -1.69 1.88 -0.29; Mo 2.35 -0.99 -0.29; Ta -2.56 0.31 -2.30; Ta 1.18 -2.33 -2.30; Ta -1.69 -2.43 -2.35; Ta -0.67 3.05 -2.38; Mo -3.77 -1.07 -0.28; Ta 3.13 0.36 -2.37; Mo 0.28 -3.95 -0.29"}, "end of the exchange": {"nearest_neighbours_A": "1 Mo at 2.33, 1 Ta at 2.41, 1 Mo at 2.68, 1 Mo at 2.69, 1 Ta at 2.71", "height_over_the_clean_slab's_outermost_atom_A": -0.14, "most_displaced_atom_of_the_slab": "Mo, by 1.93 Å, with its neighbours 1 Co at 2.33, 1 Mo at 2.35, 2 Mo at 2.64 Å", "place": "in the place of the atom that it pushed out", "adatom's_Bader_charge_e": -0.68, "adatom's_Hirshfeld_moment_muB": 1.16, "cell's_moment_muB": 1.15, "change_in_the_work_function_eV": -0.27, "atoms_around_the_adatom_A": "Co 0.00 0.00 0.00; Mo -1.11 -1.58 1.31; Ta 0.78 1.09 -2.01; Mo -1.17 2.40 0.13; Mo 2.67 -0.31 0.13; Ta -1.16 -1.66 -1.80; Mo 1.68 2.37 0.12; Ta -2.09 1.03 -1.92; Ta 1.68 -1.64 -1.92; Mo -3.12 -0.32 0.16; Mo 0.75 -3.05 0.16; Mo -2.29 -3.25 0.17"}}, "clean_surface": {"work_function_eV": {"r²SCAN+rVV10": 4.53, "PBEsol": 4.52, "RPBE": 4.25}, "top_layer's_d_band_centre_from_the_Fermi_level_eV": {"r²SCAN+rVV10": {"Mo": 0.21}}}, "free_atom": {"moment_muB": {"r²SCAN+rVV10": 3.0, "PBEsol": 3.0, "RPBE": 3.0}}, "run_times": ["r²SCAN+rVV10 relaxation of a bulk metal in the DFT code (1 atoms): 12 s on 8 vCPUs (AMD EPYC).", "r²SCAN+rVV10 relaxation of a clean slab (64 atoms): 757 s on 16 vCPUs (AMD EPYC).", "search for sites and paths on the learned potential PET-OMat-S v1.0.0 (65 atoms): 169 s on 8 vCPUs (Intel Xeon).", "r²SCAN+rVV10 single points that steer the search in the DFT code, 4 runs (65 atoms): 406 to 1,618 s each on 16 vCPUs (AMD EPYC, Intel Xeon, Intel Xeon 6975P-C).", "search for sites and paths on the learned potential PET-OMat-S v1.0.0, corrected to the DFT points so far, 2 runs (65 atoms): 172 to 581 s each on 8 vCPUs (AMD EPYC).", "r²SCAN+rVV10 points that settle a minimum, and its search for lower states, in the DFT code, 2 runs (65 atoms): 1,283 to 1,813 s each on 16 vCPUs (AMD EPYC, Intel Xeon 6975P-C).", "r²SCAN+rVV10 points that settle a saddle, and its search for lower states, in the DFT code, 2 runs (65 atoms): 1,241 to 3,240 s each on 32 vCPUs (AMD EPYC).", "convergence of a site or saddle in the DFT code, with no result as it ran out of memory: 1,619 s on 16 vCPUs (AMD EPYC).", "r²SCAN+rVV10 single point of a clean slab, with the search for lower states, in the DFT code (64 atoms): 1,921 s on 16 vCPUs (Intel Xeon Platinum 8488C).", "r²SCAN+rVV10 states of a free atom in the DFT code (1 atoms): 152 s on 8 vCPUs (AMD EPYC).", "r²SCAN+rVV10 single points for the adatom's vibrations in the DFT code, 2 runs (65 atoms): 1,131 to 1,660 s each on 16 vCPUs (AMD EPYC).", "PBEsol relaxation of a bulk metal in the DFT code (1 atoms): 8 s on 8 vCPUs (AMD EPYC).", "PBEsol relaxation of a clean slab, 2 runs (64 atoms): 21 to 402 s each on 16 vCPUs (AMD EPYC).", "PBEsol single point of a clean slab, with the search for lower states, in the DFT code (64 atoms): 351 s on 16 vCPUs (AMD EPYC).", "PBEsol states of a free atom in the DFT code (1 atoms): 26 s on 8 vCPUs (AMD EPYC).", "PBEsol points that settle a minimum, and its search for lower states, in the DFT code (65 atoms): 742 s on 16 vCPUs (AMD EPYC).", "PBEsol points that settle a saddle, and its search for lower states, in the DFT code, 2 runs (65 atoms): 707 to 1,417 s each on 16 vCPUs (AMD EPYC).", "RPBE relaxation of a bulk metal in the DFT code (1 atoms): 9 s on 8 vCPUs (AMD EPYC).", "RPBE relaxation of a clean slab, 2 runs (64 atoms): 42 to 372 s each on 16 vCPUs (AMD EPYC).", "RPBE single point of a clean slab, with the search for lower states, in the DFT code (64 atoms): 581 s on 16 vCPUs (Intel Xeon).", "RPBE states of a free atom in the DFT code (1 atoms): 30 s on 8 vCPUs (AMD EPYC).", "RPBE points that settle a minimum, and its search for lower states, in the DFT code (65 atoms): 1,566 s on 16 vCPUs (Intel Xeon).", "RPBE points that settle a saddle, and its search for lower states, in the DFT code, 2 runs (65 atoms): 1,326 to 1,995 s each on 16 vCPUs (Intel Xeon)."]}